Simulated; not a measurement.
{"formula": "Mg3Rh2Au", "space_group": "Cmmm", "property": "relaxed structure and formation energy", "method": {"name": "r²SCAN", "program": "dft", "known_error": "On alloys and other crystals with few anions or none in our tests, it missed measured formation enthalpies by 0.05 eV per atom and volumes by 1.5% on average. Its competing phases and elements may have used one too. Put on one zero, their energies agreed within 0.13 meV per atom in nine of ten, but about one magnetic run in fifty ended in another state."}, "notes": ["A learned potential took the relaxation's first steps, and DFT finished it. No distortion of lower symmetry was looked for, except any that an order of spins or orbitals brings, so the crystal may be unstable against one.", "The values with spin–orbit coupling rest on a further run, with no atom moved. All the others leave it out.", "The hull is built from a list of measured and predicted phases of these elements, in the same method. Most of those were relaxed by a learned potential and then loosely by DFT, which in a few left the potential's cell as it was.", "In our tests the cohesive energies of 22 transition metals missed by 0.4 eV per atom on average, and a compound carries its elements' errors in proportion.", "The states at the Fermi level are averaged over about 0.1 eV.", "A label such as Mg1 counts that element's sites, in the structure's order.", "The formation energy is relative to hcp Mg, fcc Rh and fcc Au.", "Our list of phases has no other structure of this formula, so none was compared."], "structure": {"cell": {"a": 4.365, "b": 13.074, "c": 3.245}, "sites": [["Mg", "2a", 0, 0, 0], ["Mg", "4i", 0, 0.3256, 0], ["Rh", "4j", 0, 0.1621, 0.5], ["Au", "2c", 0.5, 0, 0.5]], "relaxed_in": "r²SCAN", "before_relaxation": {"source": "a calculated one from the Alexandria database", "space_group": "Cmmm", "cell": {"a": 4.415, "b": 13.23, "c": 3.26}, "sites": [["Mg", "2a", 0, 0, 0], ["Mg", "4i", 0, 0.3258, 0], ["Rh", "4j", 0, 0.1626, 0.5], ["Au", "2c", 0.5, 0, 0.5]]}}, "values": {"formation_energy_eV_per_atom": -0.576, "energy_above_hull_meV_per_atom": 0, "cohesive_energy_eV_per_atom": 3.82, "band_gap_eV": 0.0, "states_at_fermi_level_per_eV_per_atom": 0.23, "unenhanced_sommerfeld_coefficient_mJ_per_K2_per_mol_of_atoms": 0.53, "density_g_per_cm3": 8.53, "volume_Å3_per_atom": 15.43, "magnetic_order": "none", "formation_energy_with_spin_orbit_eV_per_atom": -0.58, "band_gap_with_spin_orbit_eV": 0.0, "states_at_fermi_level_with_spin_orbit_per_eV_per_atom": 0.23, "dimensions_of_bonding": 3, "is_polar": false, "nearest_neighbours_Å": {"Mg–Rh": 2.67, "Mg–Au": 2.72}, "neighbours": {"Mg1": "4 Rh at 2.67 Å, 4 Au at 2.72 Å and 6 Mg (4 at 3.16 and 2 at 3.25 Å)", "Mg2": "6 Rh (2 at 2.68 and 4 at 2.72 Å), 2 Au at 2.80 Å and 6 Mg (2 at 2.94, 2 at 3.16 and 2 at 3.25 Å)", "Rh": "8 Mg (2 at 2.67, 2 at 2.68 and 4 at 2.72 Å), 2 Au at 3.04 Å and 4 Rh (2 at 3.17 and 2 at 3.25 Å)", "Au": "8 Mg (4 at 2.72 and 4 at 2.80 Å) and 4 Rh at 3.04 Å"}, "shortest_distances_of_other_pairs_Å": {"Au–Au": 3.25}, "lowest_mixture_of_other_formulas": [{"formula": "Mg4Rh3Au", "space_group": "R-3m", "share_of_atoms": 0.667, "formation_energy_eV_per_atom": -0.549, "structure_is_from": "Alexandria"}, {"formula": "Mg2RhAu", "space_group": "P4/mmm", "share_of_atoms": 0.333, "formation_energy_eV_per_atom": -0.59, "structure_is_from": "OQMD"}], "energy_above_that_mixture_meV_per_atom": -14}, "notes_on_the_results": {"notes": ["The relaxed crystal is itself among the listed phases, one from Alexandria.", "No lower state came from starting with parallel spins."]}, "run_times": {"relaxation_and_ground_state": ["The learned potential PET-MAD, first guess at the structure, which DFT may not use (6 atoms): 21 s on 4 vCPUs (AMD EPYC).", "r²SCAN single point, 5 runs (6 atoms): from 8 s (336 k-points, light settings) to 15 s (972 k-points) on 4 vCPUs (AMD EPYC), summing to 58 s.", "r²SCAN relaxation (6 atoms, 384 k-points, 4 steps): 16 s on 4 vCPUs (AMD EPYC).", "r²SCAN single point with band energies (6 atoms, 432 k-points, bands at 382 k-points): 11 s on 16 vCPUs (AMD EPYC).", "r²SCAN single point with density of states (6 atoms, 256 k-points, 2,048-point k-mesh for the density of states): 18 s on 4 vCPUs (AMD EPYC).", "r²SCAN+SOC single point with density of states (6 atoms, 256 k-points, 2,048-point k-mesh for the density of states): 23 s on 16 vCPUs (AMD EPYC).", "Together these used 17 vCPU-minutes."]}}